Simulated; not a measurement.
{"formula": "ZrGeTeSe3", "space_group": "Cmc2_1", "property": "lattice thermal conductivity", "of": {"temperature_K": 600}, "method": {"name": "the phonons' Boltzmann equation with three-phonon, four-phonon and isotope scattering, and wave-like tunnelling between branches, on forces from r²SCAN+rVV10", "program": "The DFT code, phono3py 4.13 and FourPhonon 1.3, with our own scripts for the force constants", "known_error": "In our test of r²SCAN+rVV10 near 300 K on 14 crystals of layers or chains, and none of molecules, it was typically a factor of 1.4 from the measured value, and mostly too high."}, "notes": ["Te and Se are ordered here on sites with like surroundings, over which a real sample may mix them at random. The conductivity is the ordered model's. Scattering by disorder is left out, so the disordered alloy's may be several times lower, above all where it mixes unlike masses.", "The conductivity is a mean over directions, for the perfect lattice as it is at 0 K, whether or not that survives to this temperature.", "The force constants were fitted to the forces in 118 randomly displaced supercells, with Born charges found by perturbation theory with r²SCAN.", "Across weak bonds the value is the least sure: in three layered crystals, other random supercells moved it by 11 to 24%, and the ratio of the best direction to the worst by up to 37%.", "The strongest bonds set the cubic forces' share, which says little of a loosely held atom.", "The carriers' medians are weighted by the heat that each mode carries, and that of the free path needn't be the product of the other two. These medians follow whichever modes still carry the heat, so more scattering can raise them.", "The carriers' speed along a direction is only its part that way, and the figures that name no direction are of the mean.", "Branches are counted from the lowest at each wavevector.", "The phonons' mesh has 510 wavevectors, and a listed mode's share of the heat is that of all its equivalent wavevectors together. The modes nearest Γ also stand for the longer waves that the mesh misses, so their shares, and those of the lowest frequencies, depend on the mesh.", "Tunnelling between branches is in the conductivity, and is left out of the shares of the heat and of the medians.", "An element's sites are numbered in the order in which the structure lists them.", "Wavevectors q are in the reciprocal axes of the conventional cell. After ≡ comes the shortest equivalent one.", "The values leave out spin–orbit coupling.", "The remaining notes are on the crystal's structure and ground state.", "Without spin–orbit coupling, a narrow gap in r²SCAN+rVV10 of a compound of Sb, Te, Hg or Tl can be too wide as well as too narrow."], "values": {"conductivity_W_per_m_K": 2.3, "conductivity_by_axis_W_per_m_K": {"a": 4.8, "b": 0.57, "c": 1.6}, "isotopically_pure_conductivity_W_per_m_K": 2.4, "conductivity_in_100_nm_grains_W_per_m_K": 1.7, "conductivity_by_axis_within_one_100_nm_grain_W_per_m_K": {"a": 3.7, "b": 0.37, "c": 1.1}, "frequency_below_which_heat_is_carried_in_100_nm_grains_cm-1": {"50%": 46, "90%": 96}, "percent_of_heat_by_the_lowest_three_branches_in_100_nm_grains": 60, "lattice_thermal_diffusivity_mm2_per_s": 1.5, "isochoric_heat_capacity_MJ_per_m3_K": 1.58, "heat_carriers": {"median_free_path_nm": 23, "median_speed_km_per_s": 1.8, "median_lifetime_ps": 11, "percent_of_heat_capacity_that_carries_half_the_heat": 1.6}, "heat_carriers_along_the_best_direction": {"median_speed_km_per_s": 1.7, "median_lifetime_ps": 9.9, "percent_of_heat_capacity_that_carries_half_the_heat": 1.8}, "heat_carriers_along_the_worst_direction": {"median_speed_km_per_s": 1.3, "median_lifetime_ps": 35, "percent_of_heat_capacity_that_carries_half_the_heat": 0.12}, "frequency_below_which_heat_is_carried_cm-1": {"50%": 38, "90%": 88}, "percent_of_heat_by_frequency_cm-1": {"0 to 20": 17, "20 to 40": 35, "40 to 60": 21, "60 to 80": 11, "80 to 100": 9, "100 to 120": 4, "over 120": 3}, "percent_of_heat_by_branch": {"1": 21, "2": 24, "3": 24, "4": 5, "5": 6, "6": 5, "7 to 36": 15}, "modes_that_carry_the_most_heat": [{"branch": 3, "at": "q = (1/17, 0, 0)", "equivalent_wavevectors": 2, "frequency_cm-1": 22, "speed_km_per_s": 4.2, "lifetime_ps": 51, "percent_of_heat": 3.1}, {"branch": 2, "at": "q = (1/17, 0, 0)", "equivalent_wavevectors": 2, "frequency_cm-1": 11, "speed_km_per_s": 2.1, "lifetime_ps": 210, "percent_of_heat": 3.1}, {"branch": 3, "at": "q = (1/17, 0, 1/5)", "equivalent_wavevectors": 4, "frequency_cm-1": 29, "speed_km_per_s": 3.5, "lifetime_ps": 28, "percent_of_heat": 2.6}, {"branch": 3, "at": "q = (1/17, 1/3, 0)", "equivalent_wavevectors": 4, "frequency_cm-1": 26, "speed_km_per_s": 3.6, "lifetime_ps": 24, "percent_of_heat": 2.6}, {"branch": 2, "at": "q = (0, 0, 1/5)", "equivalent_wavevectors": 2, "frequency_cm-1": 13, "speed_km_per_s": 2.1, "lifetime_ps": 120, "percent_of_heat": 2.4}, {"branch": 3, "at": "q = (1/17, 1/3, 1/5)", "equivalent_wavevectors": 8, "frequency_cm-1": 33, "speed_km_per_s": 2.8, "lifetime_ps": 14, "percent_of_heat": 1.6}, {"branch": 2, "at": "q = (1/17, 1/3, 1/5)", "equivalent_wavevectors": 8, "frequency_cm-1": 24, "speed_km_per_s": 2.3, "lifetime_ps": 18, "percent_of_heat": 1.4}, {"branch": 3, "at": "q = (0, 0, 1/5)", "equivalent_wavevectors": 2, "frequency_cm-1": 22, "speed_km_per_s": 3.1, "lifetime_ps": 29, "percent_of_heat": 1.3}], "heat_capacity_weighted_anharmonic_linewidth_percent_of_frequency": 2.5, "cubic_forces_at_classical_thermal_displacements_percent_of_harmonic": 24, "four_phonon_percent_of_heat_carrying_phonons_scattering": 8, "tunnelling_percent_of_conductivity": 4}, "structure": {"cell": {"a": 3.809, "b": 15.525, "c": 10.478}, "sites": [["Zr", "4a", 0, 0.1543, 0], ["Ge", "4a", 0, 0.2779, 0.2011], ["Te", "4a", 0, 0.4029, 0.6996], ["Se", "4a", 0, 0.1207, 0.7329], ["Se", "4a", 0, 0.2275, 0.4256], ["Se", "4a", 0, 0.4737, 0.4807]], "relaxed_in": "r²SCAN+rVV10", "starting_structure": "a calculated one from the Open Quantum Materials Database"}, "ground_state": {"method": "r²SCAN+rVV10", "program": "dft", "energy_above_hull_meV_per_atom": 15, "magnetic_order": "none"}, "notes_on_the_results": {"notes": ["The conductivity would be 10% higher without four-phonon scattering, and 6% lower in the relaxation-time approximation.", "Our own correction for the longest sound waves, which phono3py's mesh samples poorly, gives 10% of the conductivity.", "The grains' walls are taken to scatter every phonon. The conductivity in grains includes 0.09 W/(m K) of tunnelling, which was calculated again with the walls' scattering added to the modes' widths. The values by axis within one grain include tunnelling.", "Tunnelling isn't calculated again for the mean values without four-phonon scattering and with one isotope of each element, but is held at 0.09 W/(m K).", "By the fitted force constants, the lowest optical mode at Γ is 47 cm⁻¹, with 44% of its kinetic energy on Te, 33% on Se (13% on Se1 and 11% on Se3) and 20% on Ge; and the lowest mode of the waves that double the cell, at the zone-boundary point q = (1, 0, 0) ≡ (0, 1, 0), is 22 cm⁻¹, moving the atoms mostly along a, with 43% of its kinetic energy on Se (15% on Se2 and 14% on Se3), 26% on Te, 17% on Zr and 14% on Ge. Under 40 cm⁻¹ the fit can be off by tens of cm⁻¹, and can hide a weak instability. A mode can be low because its atoms are heavy, so these shares needn't show which atom is held most loosely.", "A separate calculation of its harmonic spectrum, by frozen waves, found no imaginary mode at its own wavevectors."]}, "run_times": {"this_property": ["Drawing of randomly displaced supercells: 1 s on 4 vCPUs (AMD EPYC).", "r²SCAN+rVV10 single point, 122 runs: from 6 s (36 atoms, 2×2×2 k-mesh) to 76 s (60 atoms, 10 k-points) on 16 vCPUs, summing to 53 min.", "r²SCAN DFPT permittivity and Born charges with their ground state (12 atoms, 120 k-points, further k-points of its own for the field's response): 3.7 min on 16 vCPUs (Intel Xeon).", "phono3py and FourPhonon, phonon Boltzmann transport with three-phonon scattering and randomly sampled four-phonon processes, after a fit of force constants to given forces (12 atoms, 510 three-phonon q-points): 2.8 min on 16 vCPUs (AMD EPYC).", "Together these used 16 vCPU-hours."]}}